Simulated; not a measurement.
{"material": "amorphous Pr₀.₈Be₀.₂O₀.₈₅N₀.₃₇ on GaN", "family": "amorphous insulators on GaN and silicon carbide", "design": {"channel": "GaN", "host": "Pr", "guest": "Be", "share": 0.2, "nitrogen": 0.3}, "what": "one periodic stack of amorphous Pr₀.₈Be₀.₂O₀.₈₅N₀.₃₇ and GaN(0001), with two interfaces", "formula": "Be10Ga120Pr40H18N140O49", "method": "Quenched from the melt with the learned potential PET-MAD, and partly relaxed in r²SCAN (our DFT code) with the channel's inner planes held. The barriers use this stack's line-up, HSE06 edges for the channel, and dielectric-dependent PBE0 edges for the vibrating glass. The channel is two mirrored halves, whose backs are capped with hydrogen and face each other across a gap.", "check_against_measurements": {"summary": "Barriers for holes were compared with 18 photoemission values from three groups, mostly of simple oxides on GaN. A change of insulator within one group's values was 0.63 eV off, against 1.03 eV for predicting no change, but among the metal oxides alone it was hardly better than predicting no change. Barriers for electrons failed the same check (1.6 eV off, no better than no change), and oxynitrides, the interface's own dipole and the other properties are unchecked.", "properties": {"barrier for holes": {"bar": "missed, with an error in a change of 0.63 eV, where 0.5 was allowed and predicting no change gives 1.03", "least_change_taken_as_resolved": "0.65 eV"}}, "failed": {"barrier for electrons": "an error in a change of 1.63 eV, against a bar of 0.50 and 1.60 for predicting no change"}}, "known_limit": "Against 12 measured cases on GaN and SiC, ten of this method's conduction edges were within about 0.8 eV, as often high as low. MgO's was about 3 eV too low, and that of an oxide of Al and Ti 1.5 eV too high. So a change in the barrier for electrons between insulators was no better than predicting none. Where our DFT code holds a lanthanide's 4f shell in the core, it uses pslibrary's PAW files with an added f projector. That projector was set by agreement with VASP, so a repeat in VASP isn't wholly independent.", "caveats": ["The learned potential treated Pr as La. DFT has Pr with its 4f shell in the core, so the edges leave out any 4f levels.", "By our own rule, a cell is partly crystallised if its cations' strongest Bragg peak is over half a perfect crystal's. Glassy ones have 0.15 to 0.4 of it, and some lie between.", "The hybrid's gaps of these glasses can miss those of real films by about 2 eV either way. Silica's is 9.9 eV against a measured 8.9 (Afanas'ev and Stesmans, 2000), and MgO's barriers on GaN are 2.3 eV for holes and 0.1 for electrons, against a measured 1.2 and 2.8 (Supardan and colleagues, 2019)."], "quench_ps": 13.8, "partly_crystallised": false, "strongest_bragg_peak_of_the_cations": 0.214, "barriers_ev": {"electrons": 0.324, "holes": -0.263}, "r2scan_gap_at_one_k_point_ev": 1.123, "largest_force_left_ev_angstrom": 0.105, "structure_from_learned_potential": {"lattice_angstrom": [[9.567, 5.524, 0.0], [-9.567, 5.524, 0.0], [0.0, 0.0, 50.148]], "sites_fractional": [["Ga", 0.0033, 0.4865, 0.5609], ["Ga", 0.1689, 0.8332, 0.5599], ["Ga", 0.01, 0.0193, 0.5605], ["Ga", 0.1495, 0.3025, 0.5593], ["Ga", 0.3242, 0.6559, 0.5616], ["Ga", 0.3461, 0.1654, 0.5616], ["Ga", 0.4888, 0.4891, 0.5635], ["Ga", 0.6679, 0.8325, 0.561], ["Ga", 0.501, 0.0019, 0.5483], ["Ga", 0.6662, 0.336, 0.5533], ["Ga", 0.8386, 0.6642, 0.563], ["Ga", 0.8212, 0.1597, 0.5615], ["N", 0.1629, 0.6621, 0.5474], ["N", 0.3318, 0.9963, 0.5449], ["N", 0.1814, 0.1614, 0.5443], ["N", 0.3208, 0.488, 0.5486], ["N", 0.4973, 0.829, 0.5476], ["N", 0.5012, 0.3357, 0.5459], ["N", 0.663, 0.6609, 0.5495], ["N", 0.832, 0.9982, 0.5476], ["N", 0.6666, 0.1703, 0.5441], ["N", 0.8396, 0.4977, 0.5472], ["N", 0.0011, 0.8391, 0.5491], ["N", 0.9909, 0.3184, 0.5464], ["Ga", 0.1663, 0.6661, 0.5083], ["Ga", 0.3292, 0.0001, 0.5063], ["Ga", 0.1681, 0.166, 0.5069], ["Ga", 0.3315, 0.4975, 0.509], ["Ga", 0.4996, 0.8286, 0.5071], ["Ga", 0.4978, 0.3337, 0.5072], ["Ga", 0.6661, 0.6647, 0.5095], ["Ga", 0.8338, 0.9999, 0.5084], ["Ga", 0.6702, 0.1693, 0.5052], ["Ga", 0.8365, 0.5022, 0.5076], ["Ga", 0.9997, 0.8348, 0.5091], ["Ga", 0.9992, 0.3318, 0.5079], ["N", 0.0, 0.5, 0.4949], ["N", 0.1667, 0.8333, 0.4949], ["N", 0.0, 0.0, 0.4949], ["N", 0.1667, 0.3333, 0.4949], ["N", 0.3333, 0.6667, 0.4949], ["N", 0.3333, 0.1667, 0.4949], ["N", 0.5, 0.5, 0.4949], ["N", 0.6667, 0.8333, 0.4949], ["N", 0.5, 0.0, 0.4949], ["N", 0.6667, 0.3333, 0.4949], ["N", 0.8333, 0.6667, 0.4949], ["N", 0.8333, 0.1667, 0.4949], ["Ga", 0.0, 0.5, 0.4559], ["Ga", 0.1667, 0.8333, 0.4559], ["Ga", 0.0, 0.0, 0.4559], ["Ga", 0.1667, 0.3333, 0.4559], ["Ga", 0.3333, 0.6667, 0.4559], ["Ga", 0.3333, 0.1667, 0.4559], ["Ga", 0.5, 0.5, 0.4559], ["Ga", 0.6667, 0.8333, 0.4559], ["Ga", 0.5, 0.0, 0.4559], ["Ga", 0.6667, 0.3333, 0.4559], ["Ga", 0.8333, 0.6667, 0.4559], ["Ga", 0.8333, 0.1667, 0.4559], ["N", 0.1667, 0.6667, 0.4432], ["N", 0.3333, 1.0, 0.4432], ["N", 0.1667, 0.1667, 0.4432], ["N", 0.3333, 0.5, 0.4432], ["N", 0.5, 0.8333, 0.4432], ["N", 0.5, 0.3333, 0.4432], ["N", 0.6667, 0.6667, 0.4432], ["N", 0.8333, 1.0, 0.4432], ["N", 0.6667, 0.1667, 0.4432], ["N", 0.8333, 0.5, 0.4432], ["N", 0.0, 0.8333, 0.4432], ["N", 1.0, 0.3333, 0.4432], ["Ga", 0.1667, 0.6667, 0.4041], ["Ga", 0.3333, 1.0, 0.4041], ["Ga", 0.1667, 0.1667, 0.4041], ["Ga", 0.3333, 0.5, 0.4041], ["Ga", 0.5, 0.8333, 0.4041], ["Ga", 0.5, 0.3333, 0.4041], ["Ga", 0.6667, 0.6667, 0.4041], ["Ga", 0.8333, 1.0, 0.4041], ["Ga", 0.6667, 0.1667, 0.4041], ["Ga", 0.8333, 0.5, 0.4041], ["Ga", 0.0, 0.8333, 0.4041], ["Ga", 1.0, 0.3333, 0.4041], ["N", 0.0, 0.5, 0.3914], ["N", 0.1667, 0.8333, 0.3914], ["N", 0.0, 0.0, 0.3914], ["N", 0.1667, 0.3333, 0.3914], ["N", 0.3333, 0.6667, 0.3914], ["N", 0.3333, 0.1667, 0.3914], ["N", 0.5, 0.5, 0.3914], ["N", 0.6667, 0.8333, 0.3914], ["N", 0.5, 0.0, 0.3914], ["N", 0.6667, 0.3333, 0.3914], ["N", 0.8333, 0.6667, 0.3914], ["N", 0.8333, 0.1667, 0.3914], ["Ga", 0.0, 0.5, 0.3523], ["Ga", 0.1667, 0.8333, 0.3523], ["Ga", 0.0, 0.0, 0.3523], ["Ga", 0.1667, 0.3333, 0.3523], ["Ga", 0.3333, 0.6667, 0.3523], ["Ga", 0.3333, 0.1667, 0.3523], ["Ga", 0.5, 0.5, 0.3523], ["Ga", 0.6667, 0.8333, 0.3523], ["Ga", 0.5, 0.0, 0.3523], ["Ga", 0.6667, 0.3333, 0.3523], ["Ga", 0.8333, 0.6667, 0.3523], ["Ga", 0.8333, 0.1667, 0.3523], ["N", 0.1667, 0.6667, 0.3396], ["N", 0.3333, 1.0, 0.3396], ["N", 0.1667, 0.1667, 0.3396], ["N", 0.3333, 0.5, 0.3396], ["N", 0.5, 0.8333, 0.3396], ["N", 0.5, 0.3333, 0.3396], ["N", 0.6667, 0.6667, 0.3396], ["N", 0.8333, 1.0, 0.3396], ["N", 0.6667, 0.1667, 0.3396], ["N", 0.8333, 0.5, 0.3396], ["N", 0.0, 0.8333, 0.3396], ["N", 1.0, 0.3333, 0.3396], ["H", 0.3333, 1.0, 0.3192], ["H", 0.1667, 0.1667, 0.3192], ["H", 0.3333, 0.5, 0.3192], ["H", 0.5, 0.8333, 0.3192], ["H", 0.6667, 0.6667, 0.3192], ["H", 0.6667, 0.1667, 0.3192], ["H", 0.8333, 0.5, 0.3192], ["H", 0.0, 0.8333, 0.3192], ["H", 1.0, 0.3333, 0.3192], ["Ga", 0.9957, 0.4996, 0.999], ["Ga", 0.1744, 0.8477, 0.0022], ["Ga", 0.9764, 0.9788, 0.0019], ["Ga", 0.1672, 0.3228, 0.9983], ["Ga", 0.3318, 0.6639, 0.9993], ["Ga", 0.3309, 0.1628, 0.0071], ["Ga", 0.4966, 0.5006, 0.9987], ["Ga", 0.6827, 0.8294, 0.0024], ["Ga", 0.513, 0.9975, 0.9982], ["Ga", 0.6647, 0.3316, 0.9966], ["Ga", 0.833, 0.6836, 0.9994], ["Ga", 0.8405, 0.1695, 0.9973], ["N", 0.1656, 0.6711, 0.0115], ["N", 0.3486, 0.0038, 0.0136], ["N", 0.1567, 0.1503, 0.0134], ["N", 0.3292, 0.4948, 0.0122], ["N", 0.506, 0.828, 0.0115], ["N", 0.4986, 0.3329, 0.0114], ["N", 0.6601, 0.6563, 0.0148], ["N", 0.8308, 0.0067, 0.0153], ["N", 0.673, 0.1709, 0.011], ["N", 0.8281, 0.5046, 0.0101], ["N", 0.0043, 0.831, 0.0152], ["N", 0.0046, 0.3369, 0.0116], ["Ga", 0.166, 0.6663, 0.0513], ["Ga", 0.3357, 0.999, 0.0529], ["Ga", 0.1636, 0.1651, 0.0526], ["Ga", 0.3328, 0.4993, 0.0512], ["Ga", 0.5008, 0.8325, 0.0512], ["Ga", 0.5028, 0.336, 0.0518], ["Ga", 0.6659, 0.6651, 0.0528], ["Ga", 0.8329, 0.0019, 0.0531], ["Ga", 0.6683, 0.1675, 0.0505], ["Ga", 0.8326, 0.501, 0.0505], ["Ga", 0.0001, 0.8326, 0.0531], ["Ga", 0.0002, 0.3334, 0.0508], ["N", 0.0, 0.5, 0.0646], ["N", 0.1667, 0.8333, 0.0646], ["N", 0.0, 0.0, 0.0646], ["N", 0.1667, 0.3333, 0.0646], ["N", 0.3333, 0.6667, 0.0646], ["N", 0.3333, 0.1667, 0.0646], ["N", 0.5, 0.5, 0.0646], ["N", 0.6667, 0.8333, 0.0646], ["N", 0.5, 0.0, 0.0646], ["N", 0.6667, 0.3333, 0.0646], ["N", 0.8333, 0.6667, 0.0646], ["N", 0.8333, 0.1667, 0.0646], ["Ga", 0.0, 0.5, 0.1036], ["Ga", 0.1667, 0.8333, 0.1036], ["Ga", 0.0, 0.0, 0.1036], ["Ga", 0.1667, 0.3333, 0.1036], ["Ga", 0.3333, 0.6667, 0.1036], ["Ga", 0.3333, 0.1667, 0.1036], ["Ga", 0.5, 0.5, 0.1036], ["Ga", 0.6667, 0.8333, 0.1036], ["Ga", 0.5, 0.0, 0.1036], ["Ga", 0.6667, 0.3333, 0.1036], ["Ga", 0.8333, 0.6667, 0.1036], ["Ga", 0.8333, 0.1667, 0.1036], ["N", 0.1667, 0.6667, 0.1163], ["N", 0.3333, 1.0, 0.1163], ["N", 0.1667, 0.1667, 0.1163], ["N", 0.3333, 0.5, 0.1163], ["N", 0.5, 0.8333, 0.1163], ["N", 0.5, 0.3333, 0.1163], ["N", 0.6667, 0.6667, 0.1163], ["N", 0.8333, 1.0, 0.1163], ["N", 0.6667, 0.1667, 0.1163], ["N", 0.8333, 0.5, 0.1163], ["N", 0.0, 0.8333, 0.1163], ["N", 1.0, 0.3333, 0.1163], ["Ga", 0.1667, 0.6667, 0.1554], ["Ga", 0.3333, 1.0, 0.1554], ["Ga", 0.1667, 0.1667, 0.1554], ["Ga", 0.3333, 0.5, 0.1554], ["Ga", 0.5, 0.8333, 0.1554], ["Ga", 0.5, 0.3333, 0.1554], ["Ga", 0.6667, 0.6667, 0.1554], ["Ga", 0.8333, 1.0, 0.1554], ["Ga", 0.6667, 0.1667, 0.1554], ["Ga", 0.8333, 0.5, 0.1554], ["Ga", 0.0, 0.8333, 0.1554], ["Ga", 1.0, 0.3333, 0.1554], ["N", 0.0, 0.5, 0.1681], ["N", 0.1667, 0.8333, 0.1681], ["N", 0.0, 0.0, 0.1681], ["N", 0.1667, 0.3333, 0.1681], ["N", 0.3333, 0.6667, 0.1681], ["N", 0.3333, 0.1667, 0.1681], ["N", 0.5, 0.5, 0.1681], ["N", 0.6667, 0.8333, 0.1681], ["N", 0.5, 0.0, 0.1681], ["N", 0.6667, 0.3333, 0.1681], ["N", 0.8333, 0.6667, 0.1681], ["N", 0.8333, 0.1667, 0.1681], ["Ga", 0.0, 0.5, 0.2072], ["Ga", 0.1667, 0.8333, 0.2072], ["Ga", 0.0, 0.0, 0.2072], ["Ga", 0.1667, 0.3333, 0.2072], ["Ga", 0.3333, 0.6667, 0.2072], ["Ga", 0.3333, 0.1667, 0.2072], ["Ga", 0.5, 0.5, 0.2072], ["Ga", 0.6667, 0.8333, 0.2072], ["Ga", 0.5, 0.0, 0.2072], ["Ga", 0.6667, 0.3333, 0.2072], ["Ga", 0.8333, 0.6667, 0.2072], ["Ga", 0.8333, 0.1667, 0.2072], ["N", 0.1667, 0.6667, 0.2199], ["N", 0.3333, 1.0, 0.2199], ["N", 0.1667, 0.1667, 0.2199], ["N", 0.3333, 0.5, 0.2199], ["N", 0.5, 0.8333, 0.2199], ["N", 0.5, 0.3333, 0.2199], ["N", 0.6667, 0.6667, 0.2199], ["N", 0.8333, 1.0, 0.2199], ["N", 0.6667, 0.1667, 0.2199], ["N", 0.8333, 0.5, 0.2199], ["N", 0.0, 0.8333, 0.2199], ["N", 1.0, 0.3333, 0.2199], ["H", 0.3333, 1.0, 0.2403], ["H", 0.1667, 0.1667, 0.2403], ["H", 0.3333, 0.5, 0.2403], ["H", 0.5, 0.8333, 0.2403], ["H", 0.6667, 0.6667, 0.2403], ["H", 0.6667, 0.1667, 0.2403], ["H", 0.8333, 0.5, 0.2403], ["H", 0.0, 0.8333, 0.2403], ["H", 1.0, 0.3333, 0.2403], ["N", 0.453, 0.4561, 0.6005], ["O", 0.0109, 0.3095, 0.7118], ["O", 0.4621, 0.4791, 0.9025], ["O", 0.0578, 0.3091, 0.921], ["O", 0.0398, 0.4628, 0.5962], ["O", 0.0507, 0.2883, 0.6523], ["O", 0.0825, 0.7835, 0.7096], ["O", 0.194, 0.9196, 0.9667], ["O", 0.0354, 0.8216, 0.9112], ["Pr", 0.401, 0.2855, 0.8722], ["Be", 0.3671, 0.7729, 0.9019], ["O", 0.7417, 0.09, 0.6637], ["Pr", 0.9785, 0.1614, 0.8845], ["O", 0.5584, 0.6553, 0.7471], ["N", 0.4788, 0.1713, 0.8425], ["Be", 0.7476, 0.974, 0.8448], ["O", 0.9571, 0.5542, 0.6649], ["Pr", 0.6903, 0.2058, 0.8638], ["Pr", 0.8916, 0.3323, 0.6732], ["O", 0.6557, 0.8459, 0.5981], ["N", 0.8503, 0.6399, 0.5994], ["O", 0.6946, 0.3426, 0.7044], ["Be", 0.0318, 0.2476, 0.9503], ["Pr", 0.6475, 0.4808, 0.7351], ["Pr", 0.9128, 0.7709, 0.6734], ["O", 0.7514, 0.6975, 0.9026], ["N", 0.1407, 0.5449, 0.7651], ["N", 0.3158, 0.2668, 0.6435], ["O", 0.8799, 0.5595, 0.75], ["Pr", 0.842, 0.3194, 0.9311], ["O", 0.5094, 0.526, 0.9619], ["Be", 0.7019, 0.7858, 0.74], ["N", 0.5705, 0.9179, 0.7025], ["Pr", 0.671, 0.66, 0.6179], ["Pr", 0.5066, 0.6604, 0.6946], ["O", 0.7578, 0.7746, 0.7122], ["O", 0.332, 0.629, 0.854], ["N", 0.8664, 0.1361, 0.8432], ["Pr", 0.1785, 0.033, 0.6205], ["N", 0.1778, 0.2773, 0.9626], ["O", 0.2271, 0.2609, 0.797], ["N", 0.0687, 0.1707, 0.5919], ["Pr", 0.2933, 0.866, 0.6831], ["O", 0.6805, 0.0766, 0.9073], ["O", 0.1368, 0.1131, 0.8598], ["Pr", 0.5268, 0.3393, 0.6689], ["O", 0.2855, 0.1092, 0.9116], ["O", 0.6021, 0.3008, 0.9016], ["N", 0.4529, 0.7291, 0.801], ["Pr", 0.7042, 0.9273, 0.9418], ["O", 0.1416, 0.8541, 0.6513], ["Be", 0.8145, 0.0629, 0.7671], ["O", 0.8885, 0.886, 0.6378], ["O", 0.4358, 0.4156, 0.7016], ["Pr", 0.6114, 0.377, 0.8134], ["O", 0.7491, 0.126, 0.7467], ["Pr", 0.6428, 0.502, 0.9303], ["Pr", 0.3192, 0.1239, 0.7746], ["Pr", 0.1255, 0.3088, 0.7578], ["O", 0.2916, 0.6594, 0.7087], ["O", 0.9092, 0.9698, 0.913], ["Pr", 0.189, 0.9323, 0.8752], ["O", 0.4114, 0.1048, 0.6888], ["Pr", 0.0208, 0.9121, 0.7381], ["Pr", 0.1044, 0.5595, 0.869], ["Pr", 0.829, 0.3377, 0.7697], ["O", 0.8032, 0.3191, 0.8169], ["O", 0.904, 0.3589, 0.8841], ["N", 0.8681, 0.1601, 0.9597], ["N", 0.5779, 0.298, 0.7657], ["Pr", 0.5795, 0.6757, 0.8714], ["O", 0.5346, 0.9859, 0.9617], ["Pr", 0.018, 0.0644, 0.8159], ["Pr", 0.0385, 0.6452, 0.6194], ["Pr", 0.379, 0.7404, 0.7562], ["O", 0.0064, 0.0067, 0.6936], ["O", 0.0824, 0.9163, 0.7867], ["O", 0.9719, 0.4992, 0.9617], ["Pr", 0.0564, 0.566, 0.7215], ["Pr", 0.8625, 0.0688, 0.6228], ["Be", 0.8659, 0.2173, 0.8165], ["O", 0.7751, 0.8596, 0.8348], ["Be", 0.5941, 0.9661, 0.6713], ["O", 0.3031, 0.6578, 0.9632], ["Be", 0.8944, 0.8208, 0.9081], ["N", 0.923, 0.1853, 0.7882], ["O", 0.3366, 0.6711, 0.5987], ["Pr", 0.0227, 0.6917, 0.7972], ["N", 0.3884, 0.1618, 0.5978], ["Pr", 0.6769, 0.7395, 0.7959], ["O", 0.7321, 0.1205, 0.5943], ["O", 0.2072, 0.851, 0.5961], ["Be", 0.5655, 0.9388, 0.8912], ["Pr", 0.8121, 0.0303, 0.7088], ["O", 0.6098, 0.932, 0.8606], ["O", 0.3659, 0.9485, 0.7554], ["Pr", 0.1836, 0.2315, 0.6877], ["Pr", 0.3045, 0.4932, 0.9352], ["O", 0.4729, 0.8759, 0.6514], ["Pr", 0.4691, 0.904, 0.6076], ["N", 0.8013, 0.9136, 0.7595], ["N", 0.1511, 0.76, 0.841], ["Pr", 0.1098, 0.0411, 0.9431], ["N", 0.1897, 0.1503, 0.7404], ["O", 0.4051, 0.9249, 0.8911], ["N", 0.501, 0.4853, 0.8386], ["O", 0.6479, 0.5994, 0.664], ["N", 0.2163, 0.6483, 0.9076], ["Pr", 0.4817, 0.1039, 0.9301], ["Pr", 0.5436, 0.1097, 0.7256], ["Pr", 0.2186, 0.4106, 0.6171], ["Pr", 0.1351, 0.7086, 0.9439], ["O", 0.7904, 0.6065, 0.8017], ["O", 0.6441, 0.3154, 0.9592], ["Pr", 0.3211, 0.4956, 0.8173], ["Be", 0.4066, 0.3019, 0.6122], ["O", 0.5171, 0.7912, 0.9069], ["Pr", 0.3997, 0.8512, 0.8332], ["N", 0.8341, 0.8362, 0.9741]]}, "structure_after_r2scan": {"lattice_angstrom": [[9.567, 5.524, 0.0], [-9.567, 5.524, 0.0], [0.0, 0.0, 50.148]], "sites_fractional": [["Ga", 0.0043, 0.4889, 0.5613], ["Ga", 0.1708, 0.8363, 0.5603], ["Ga", 0.0105, 0.0207, 0.5608], ["Ga", 0.1494, 0.3045, 0.5593], ["Ga", 0.3252, 0.6586, 0.5623], ["Ga", 0.3467, 0.1678, 0.5619], ["Ga", 0.4919, 0.4921, 0.5642], ["Ga", 0.6691, 0.8349, 0.5612], ["Ga", 0.5012, 0.0034, 0.549], ["Ga", 0.6665, 0.337, 0.5544], ["Ga", 0.8407, 0.6658, 0.5633], ["Ga", 0.8206, 0.1607, 0.5617], ["N", 0.1643, 0.6643, 0.5476], ["N", 0.3329, 0.999, 0.545], ["N", 0.1806, 0.1632, 0.5444], ["N", 0.3219, 0.49, 0.5492], ["N", 0.498, 0.8306, 0.5477], ["N", 0.5024, 0.3381, 0.5461], ["N", 0.6652, 0.6637, 0.5496], ["N", 0.8331, 0.0007, 0.5476], ["N", 0.6669, 0.1715, 0.5442], ["N", 0.8403, 0.4986, 0.5475], ["N", 0.0026, 0.8412, 0.5491], ["N", 0.9909, 0.3202, 0.5467], ["Ga", 0.1664, 0.6663, 0.5087], ["Ga", 0.3295, 0.0003, 0.5066], ["Ga", 0.1683, 0.1661, 0.507], ["Ga", 0.3315, 0.4976, 0.5094], ["Ga", 0.4995, 0.8289, 0.5074], ["Ga", 0.4983, 0.3342, 0.5076], ["Ga", 0.6663, 0.665, 0.5098], ["Ga", 0.8339, 0.0002, 0.5086], ["Ga", 0.6701, 0.1697, 0.5056], ["Ga", 0.8363, 0.502, 0.508], ["Ga", 0.9999, 0.8352, 0.5093], ["Ga", 0.999, 0.332, 0.5082], ["N", 0.0, 0.5, 0.4949], ["N", 0.1667, 0.8333, 0.4949], ["N", 0.0, 0.0, 0.4949], ["N", 0.1667, 0.3333, 0.4949], ["N", 0.3333, 0.6667, 0.4949], ["N", 0.3333, 0.1667, 0.4949], ["N", 0.5, 0.5, 0.4949], ["N", 0.6667, 0.8333, 0.4949], ["N", 0.5, 0.0, 0.4949], ["N", 0.6667, 0.3333, 0.4949], ["N", 0.8333, 0.6667, 0.4949], ["N", 0.8333, 0.1667, 0.4949], ["Ga", 0.0, 0.5, 0.4559], ["Ga", 0.1667, 0.8333, 0.4559], ["Ga", 0.0, 0.0, 0.4559], ["Ga", 0.1667, 0.3333, 0.4559], ["Ga", 0.3333, 0.6667, 0.4559], ["Ga", 0.3333, 0.1667, 0.4559], ["Ga", 0.5, 0.5, 0.4559], ["Ga", 0.6667, 0.8333, 0.4559], ["Ga", 0.5, 0.0, 0.4559], ["Ga", 0.6667, 0.3333, 0.4559], ["Ga", 0.8333, 0.6667, 0.4559], ["Ga", 0.8333, 0.1667, 0.4559], ["N", 0.1667, 0.6667, 0.4432], ["N", 0.3333, 1.0, 0.4432], ["N", 0.1667, 0.1667, 0.4432], ["N", 0.3333, 0.5, 0.4432], ["N", 0.5, 0.8333, 0.4432], ["N", 0.5, 0.3333, 0.4432], ["N", 0.6667, 0.6667, 0.4432], ["N", 0.8333, 1.0, 0.4432], ["N", 0.6667, 0.1667, 0.4432], ["N", 0.8333, 0.5, 0.4432], ["N", 0.0, 0.8333, 0.4432], ["N", 1.0, 0.3333, 0.4432], ["Ga", 0.1667, 0.6667, 0.4041], ["Ga", 0.3333, 1.0, 0.4041], ["Ga", 0.1667, 0.1667, 0.4041], ["Ga", 0.3333, 0.5, 0.4041], ["Ga", 0.5, 0.8333, 0.4041], ["Ga", 0.5, 0.3333, 0.4041], ["Ga", 0.6667, 0.6667, 0.4041], ["Ga", 0.8333, 1.0, 0.4041], ["Ga", 0.6667, 0.1667, 0.4041], ["Ga", 0.8333, 0.5, 0.4041], ["Ga", 0.0, 0.8333, 0.4041], ["Ga", 1.0, 0.3333, 0.4041], ["N", 0.0, 0.5, 0.3914], ["N", 0.1667, 0.8333, 0.3914], ["N", 0.0, 0.0, 0.3914], ["N", 0.1667, 0.3333, 0.3914], ["N", 0.3333, 0.6667, 0.3914], ["N", 0.3333, 0.1667, 0.3914], ["N", 0.5, 0.5, 0.3914], ["N", 0.6667, 0.8333, 0.3914], ["N", 0.5, 0.0, 0.3914], ["N", 0.6667, 0.3333, 0.3914], ["N", 0.8333, 0.6667, 0.3914], ["N", 0.8333, 0.1667, 0.3914], ["Ga", 0.0, 0.5, 0.3523], ["Ga", 0.1667, 0.8333, 0.3523], ["Ga", 0.0, 0.0, 0.3523], ["Ga", 0.1667, 0.3333, 0.3523], ["Ga", 0.3333, 0.6667, 0.3523], ["Ga", 0.3333, 0.1667, 0.3523], ["Ga", 0.5, 0.5, 0.3523], ["Ga", 0.6667, 0.8333, 0.3523], ["Ga", 0.5, 0.0, 0.3523], ["Ga", 0.6667, 0.3333, 0.3523], ["Ga", 0.8333, 0.6667, 0.3523], ["Ga", 0.8333, 0.1667, 0.3523], ["N", 0.1667, 0.6667, 0.3396], ["N", 0.3333, 1.0, 0.3396], ["N", 0.1667, 0.1667, 0.3396], ["N", 0.3333, 0.5, 0.3396], ["N", 0.5, 0.8333, 0.3396], ["N", 0.5, 0.3333, 0.3396], ["N", 0.6667, 0.6667, 0.3396], ["N", 0.8333, 1.0, 0.3396], ["N", 0.6667, 0.1667, 0.3396], ["N", 0.8333, 0.5, 0.3396], ["N", 0.0, 0.8333, 0.3396], ["N", 1.0, 0.3333, 0.3396], ["H", 0.3333, 1.0, 0.3192], ["H", 0.1667, 0.1667, 0.3192], ["H", 0.3333, 0.5, 0.3192], ["H", 0.5, 0.8333, 0.3192], ["H", 0.6667, 0.6667, 0.3192], ["H", 0.6667, 0.1667, 0.3192], ["H", 0.8333, 0.5, 0.3192], ["H", 0.0, 0.8333, 0.3192], ["H", 1.0, 0.3333, 0.3192], ["Ga", 0.9967, 0.5053, 0.9983], ["Ga", 0.1747, 0.8511, 0.0019], ["Ga", 0.9764, 0.9821, 0.0012], ["Ga", 0.1685, 0.3262, 0.9981], ["Ga", 0.332, 0.6668, 0.9993], ["Ga", 0.3302, 0.1646, 0.0063], ["Ga", 0.4967, 0.5036, 0.9983], ["Ga", 0.6824, 0.8324, 0.002], ["Ga", 0.5137, 0.0007, 0.9976], ["Ga", 0.6651, 0.3345, 0.996], ["Ga", 0.8323, 0.6864, 0.9991], ["Ga", 0.8413, 0.1742, 0.9969], ["N", 0.1661, 0.6748, 0.0116], ["N", 0.3491, 0.0063, 0.0135], ["N", 0.1567, 0.1529, 0.0133], ["N", 0.33, 0.4981, 0.0123], ["N", 0.5064, 0.8311, 0.0114], ["N", 0.4986, 0.3352, 0.011], ["N", 0.6604, 0.6594, 0.0146], ["N", 0.8311, 0.0101, 0.015], ["N", 0.673, 0.174, 0.0109], ["N", 0.8281, 0.507, 0.0101], ["N", 0.0039, 0.8339, 0.0148], ["N", 0.0056, 0.3418, 0.0114], ["Ga", 0.1658, 0.6667, 0.0511], ["Ga", 0.3362, 0.9996, 0.0526], ["Ga", 0.1634, 0.165, 0.0523], ["Ga", 0.3329, 0.4997, 0.0511], ["Ga", 0.501, 0.8331, 0.051], ["Ga", 0.5027, 0.3361, 0.0514], ["Ga", 0.6658, 0.6654, 0.0526], ["Ga", 0.833, 0.0023, 0.0528], ["Ga", 0.6684, 0.1679, 0.0502], ["Ga", 0.8323, 0.5013, 0.0502], ["Ga", 0.0, 0.8329, 0.0528], ["Ga", 0.0003, 0.3341, 0.0505], ["N", 0.0, 0.5, 0.0646], ["N", 0.1667, 0.8333, 0.0646], ["N", 0.0, 0.0, 0.0646], ["N", 0.1667, 0.3333, 0.0646], ["N", 0.3333, 0.6667, 0.0646], ["N", 0.3333, 0.1667, 0.0646], ["N", 0.5, 0.5, 0.0646], ["N", 0.6667, 0.8333, 0.0646], ["N", 0.5, 0.0, 0.0646], ["N", 0.6667, 0.3333, 0.0646], ["N", 0.8333, 0.6667, 0.0646], ["N", 0.8333, 0.1667, 0.0646], ["Ga", 0.0, 0.5, 0.1036], ["Ga", 0.1667, 0.8333, 0.1036], ["Ga", 0.0, 0.0, 0.1036], ["Ga", 0.1667, 0.3333, 0.1036], ["Ga", 0.3333, 0.6667, 0.1036], ["Ga", 0.3333, 0.1667, 0.1036], ["Ga", 0.5, 0.5, 0.1036], ["Ga", 0.6667, 0.8333, 0.1036], ["Ga", 0.5, 0.0, 0.1036], ["Ga", 0.6667, 0.3333, 0.1036], ["Ga", 0.8333, 0.6667, 0.1036], ["Ga", 0.8333, 0.1667, 0.1036], ["N", 0.1667, 0.6667, 0.1163], ["N", 0.3333, 1.0, 0.1163], ["N", 0.1667, 0.1667, 0.1163], ["N", 0.3333, 0.5, 0.1163], ["N", 0.5, 0.8333, 0.1163], ["N", 0.5, 0.3333, 0.1163], ["N", 0.6667, 0.6667, 0.1163], ["N", 0.8333, 1.0, 0.1163], ["N", 0.6667, 0.1667, 0.1163], ["N", 0.8333, 0.5, 0.1163], ["N", 0.0, 0.8333, 0.1163], ["N", 1.0, 0.3333, 0.1163], ["Ga", 0.1667, 0.6667, 0.1554], ["Ga", 0.3333, 1.0, 0.1554], ["Ga", 0.1667, 0.1667, 0.1554], ["Ga", 0.3333, 0.5, 0.1554], ["Ga", 0.5, 0.8333, 0.1554], ["Ga", 0.5, 0.3333, 0.1554], ["Ga", 0.6667, 0.6667, 0.1554], ["Ga", 0.8333, 1.0, 0.1554], ["Ga", 0.6667, 0.1667, 0.1554], ["Ga", 0.8333, 0.5, 0.1554], ["Ga", 0.0, 0.8333, 0.1554], ["Ga", 1.0, 0.3333, 0.1554], ["N", 0.0, 0.5, 0.1681], ["N", 0.1667, 0.8333, 0.1681], ["N", 0.0, 0.0, 0.1681], ["N", 0.1667, 0.3333, 0.1681], ["N", 0.3333, 0.6667, 0.1681], ["N", 0.3333, 0.1667, 0.1681], ["N", 0.5, 0.5, 0.1681], ["N", 0.6667, 0.8333, 0.1681], ["N", 0.5, 0.0, 0.1681], ["N", 0.6667, 0.3333, 0.1681], ["N", 0.8333, 0.6667, 0.1681], ["N", 0.8333, 0.1667, 0.1681], ["Ga", 0.0, 0.5, 0.2072], ["Ga", 0.1667, 0.8333, 0.2072], ["Ga", 0.0, 0.0, 0.2072], ["Ga", 0.1667, 0.3333, 0.2072], ["Ga", 0.3333, 0.6667, 0.2072], ["Ga", 0.3333, 0.1667, 0.2072], ["Ga", 0.5, 0.5, 0.2072], ["Ga", 0.6667, 0.8333, 0.2072], ["Ga", 0.5, 0.0, 0.2072], ["Ga", 0.6667, 0.3333, 0.2072], ["Ga", 0.8333, 0.6667, 0.2072], ["Ga", 0.8333, 0.1667, 0.2072], ["N", 0.1667, 0.6667, 0.2199], ["N", 0.3333, 1.0, 0.2199], ["N", 0.1667, 0.1667, 0.2199], ["N", 0.3333, 0.5, 0.2199], ["N", 0.5, 0.8333, 0.2199], ["N", 0.5, 0.3333, 0.2199], ["N", 0.6667, 0.6667, 0.2199], ["N", 0.8333, 1.0, 0.2199], ["N", 0.6667, 0.1667, 0.2199], ["N", 0.8333, 0.5, 0.2199], ["N", 0.0, 0.8333, 0.2199], ["N", 1.0, 0.3333, 0.2199], ["H", 0.3333, 1.0, 0.2403], ["H", 0.1667, 0.1667, 0.2403], ["H", 0.3333, 0.5, 0.2403], ["H", 0.5, 0.8333, 0.2403], ["H", 0.6667, 0.6667, 0.2403], ["H", 0.6667, 0.1667, 0.2403], ["H", 0.8333, 0.5, 0.2403], ["H", 0.0, 0.8333, 0.2403], ["H", 1.0, 0.3333, 0.2403], ["N", 0.4642, 0.4663, 0.6015], ["O", 0.0221, 0.3378, 0.7114], ["O", 0.4646, 0.4935, 0.9019], ["O", 0.0648, 0.3205, 0.9218], ["O", 0.0434, 0.4689, 0.5965], ["O", 0.0578, 0.3052, 0.6519], ["O", 0.0956, 0.803, 0.7097], ["O", 0.1969, 0.9268, 0.9666], ["O", 0.0456, 0.8353, 0.9107], ["Pr", 0.4124, 0.3017, 0.871], ["Be", 0.3781, 0.786, 0.9017], ["O", 0.7543, 0.1075, 0.6646], ["Pr", 0.9918, 0.1781, 0.8844], ["O", 0.5748, 0.6769, 0.7462], ["N", 0.4917, 0.1857, 0.8428], ["Be", 0.7616, 0.9908, 0.8452], ["O", 0.9573, 0.5724, 0.6642], ["Pr", 0.7041, 0.2215, 0.8638], ["Pr", 0.8988, 0.3509, 0.674], ["O", 0.6588, 0.851, 0.5982], ["N", 0.8554, 0.6449, 0.5998], ["O", 0.7065, 0.3631, 0.7048], ["Be", 0.0361, 0.2546, 0.9504], ["Pr", 0.6638, 0.5016, 0.7355], ["Pr", 0.926, 0.7885, 0.6735], ["O", 0.7597, 0.7091, 0.9028], ["N", 0.1584, 0.5726, 0.7662], ["N", 0.3218, 0.2782, 0.6438], ["O", 0.8935, 0.5789, 0.7504], ["Pr", 0.8512, 0.3339, 0.9303], ["O", 0.5077, 0.5313, 0.9618], ["Be", 0.7187, 0.8064, 0.7399], ["N", 0.5832, 0.9418, 0.7043], ["Pr", 0.6796, 0.6722, 0.6184], ["Pr", 0.5264, 0.6833, 0.6955], ["O", 0.7755, 0.7965, 0.7122], ["O", 0.346, 0.6482, 0.8538], ["N", 0.8789, 0.1534, 0.8436], ["Pr", 0.1834, 0.0411, 0.6219], ["N", 0.1812, 0.2799, 0.9627], ["O", 0.2422, 0.2883, 0.7969], ["N", 0.0718, 0.1758, 0.5923], ["Pr", 0.307, 0.8845, 0.6841], ["O", 0.6878, 0.0932, 0.907], ["O", 0.1561, 0.139, 0.8605], ["Pr", 0.5329, 0.3577, 0.67], ["O", 0.3015, 0.1269, 0.9116], ["O", 0.6201, 0.3201, 0.9015], ["N", 0.4766, 0.7566, 0.8006], ["Pr", 0.7148, 0.9406, 0.9411], ["O", 0.1537, 0.8633, 0.6514], ["Be", 0.8312, 0.087, 0.7674], ["O", 0.9038, 0.9031, 0.6367], ["O", 0.4445, 0.4374, 0.7016], ["Pr", 0.6257, 0.3965, 0.8137], ["O", 0.7716, 0.1562, 0.7469], ["Pr", 0.6407, 0.5105, 0.929], ["Pr", 0.3318, 0.1508, 0.7733], ["Pr", 0.1358, 0.3309, 0.7589], ["O", 0.3077, 0.6826, 0.7088], ["O", 0.919, 0.9835, 0.9124], ["Pr", 0.2024, 0.9482, 0.8752], ["O", 0.4277, 0.1232, 0.6891], ["Pr", 0.0372, 0.9385, 0.7373], ["Pr", 0.1172, 0.5793, 0.8679], ["Pr", 0.8398, 0.361, 0.7709], ["O", 0.8141, 0.3376, 0.818], ["O", 0.9198, 0.3768, 0.8843], ["N", 0.8725, 0.1711, 0.9594], ["N", 0.5902, 0.3206, 0.7667], ["Pr", 0.5897, 0.6917, 0.8709], ["O", 0.538, 0.9912, 0.9614], ["Pr", 0.038, 0.0919, 0.8158], ["Pr", 0.0462, 0.6541, 0.6197], ["Pr", 0.3966, 0.767, 0.7556], ["O", 0.0187, 0.0276, 0.693], ["O", 0.0964, 0.9445, 0.7864], ["O", 0.9747, 0.5158, 0.9611], ["Pr", 0.0729, 0.5882, 0.7224], ["Pr", 0.8721, 0.0851, 0.6242], ["Be", 0.878, 0.2362, 0.8171], ["O", 0.7899, 0.8766, 0.8358], ["Be", 0.6066, 0.9851, 0.6726], ["O", 0.3029, 0.6609, 0.9635], ["Be", 0.9034, 0.8334, 0.9077], ["N", 0.9368, 0.2064, 0.789], ["O", 0.3384, 0.6745, 0.5993], ["Pr", 0.0408, 0.7196, 0.7966], ["N", 0.3919, 0.1696, 0.5978], ["Pr", 0.6992, 0.7658, 0.796], ["O", 0.7303, 0.1212, 0.5945], ["O", 0.2117, 0.858, 0.5962], ["Be", 0.5746, 0.9539, 0.891], ["Pr", 0.8258, 0.0519, 0.71], ["O", 0.6221, 0.9507, 0.8606], ["O", 0.3788, 0.9717, 0.7551], ["Pr", 0.1922, 0.2564, 0.6876], ["Pr", 0.3066, 0.5003, 0.9347], ["O", 0.4873, 0.8899, 0.6527], ["Pr", 0.476, 0.91, 0.6087], ["N", 0.8166, 0.938, 0.7587], ["N", 0.1637, 0.78, 0.8404], ["Pr", 0.1222, 0.0528, 0.9415], ["N", 0.2018, 0.1774, 0.7397], ["O", 0.4136, 0.9379, 0.8912], ["N", 0.5162, 0.5047, 0.8382], ["O", 0.6602, 0.6223, 0.6642], ["N", 0.227, 0.6583, 0.9072], ["Pr", 0.4951, 0.1184, 0.929], ["Pr", 0.56, 0.1319, 0.726], ["Pr", 0.2239, 0.4152, 0.6165], ["Pr", 0.1444, 0.7191, 0.9431], ["O", 0.8058, 0.6266, 0.8019], ["O", 0.649, 0.3236, 0.9584], ["Pr", 0.3436, 0.5256, 0.8166], ["Be", 0.412, 0.3093, 0.6129], ["O", 0.5292, 0.8087, 0.9066], ["Pr", 0.415, 0.8725, 0.8331], ["N", 0.8311, 0.8415, 0.9737]]}, "definitions": "The barrier for holes is the channel's valence edge less the insulator's, and that for electrons is the insulator's conduction edge less the channel's. By our own rule, the glass's valence edge passes over one filled level for every 20 anions, which in oxides usually puts it 0.2 to 0.7 eV under the highest, and with nitrogen can put it further. Its conduction edge passes over up to as many empty levels that are spread over fewer than ten atoms.", "run_times": ["r²SCAN and HSE06 on the channel's crystal in our DFT code (4 atoms): 11 s on 16 vCPUs (Intel Xeon).", "melt, quench and vibrations of the glass with PET-MAD, 6 runs (100 atoms): 1,668 to 1,767 s each on 4 vCPUs (AMD EPYC).", "r²SCAN relaxation of the glass in our DFT code, 6 runs (100 atoms): 410 to 947 s each on 16 vCPUs (AMD EPYC, Intel Xeon).", "levels of the glass in our DFT code, once with HSE06 and twice with dielectric-dependent PBE0, 6 runs (100 atoms): 228 to 587 s each on 16 vCPUs (AMD EPYC, Intel Xeon).", "melt and quench of the insulator on the channel with PET-MAD, 10 runs (287 atoms): 1,075 to 1,785 s each on 16 vCPUs (AMD EPYC).", "r²SCAN relaxation of the stack in our DFT code, 10 runs (377 atoms): 597 to 1,697 s each on 16 vCPUs (AMD EPYC, Intel Xeon)."]}